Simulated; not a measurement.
{"formula": "VGaSn", "space_group": "Pnma", "property": "relaxed structure and formation energy", "method": {"name": "r²SCAN", "program": "dft", "known_error": "On magnetic metals in our tests, it missed measured formation enthalpies by 0.08 eV per atom and volumes by 2% on average. Its competing phases and elements may have used any of our builds. Put on one zero, their energies agreed within 0.13 meV per atom in nine of ten, but about one magnetic run in fifty ended in another state."}, "notes": ["A learned potential took the relaxation's first steps, and DFT finished it. No distortion of lower symmetry was looked for, except any that an order of spins or orbitals brings, so the crystal may be unstable against one.", "The values with spin–orbit coupling rest on a further run, with no atom moved and the spins started along c. All the others leave it out.", "The hull is built from a list of measured and predicted phases of these elements, in the same method. Most of those were relaxed by a learned potential and then loosely by DFT, which in a few left the potential's cell as it was.", "In our tests the cohesive energies of 22 transition metals missed by 0.4 eV per atom on average, and a compound carries its elements' errors in proportion.", "The states at the Fermi level are averaged over about 0.1 eV.", "The formation energy is relative to bcc V, α-Ga and grey Sn.", "Our list of phases has no other structure of this formula, so none was compared.", "r²SCAN puts grey tin, the reference for Sn, about 0.1 eV per atom too far below white tin, the metal (against the real difference in Mehl et al., arXiv:2010.07168). So a metal's formation energy can be about 0.1 eV too high for each Sn atom, as our fit to measured intermetallics also finds, with a wide scatter. That changes its energy above the hull only where elemental Sn is a competing phase.", "r²SCAN's large moments on V made several metals' volumes over 5% too large in our tests."], "caution": "Some of these results are doubtful; see the notes after them.", "values": {"formation_energy_eV_per_atom": -0.117, "energy_above_hull_meV_per_atom": 84, "cohesive_energy_eV_per_atom": 3.71, "band_gap_eV": 0.0, "states_at_fermi_level_per_eV_per_atom": 0.38, "unenhanced_sommerfeld_coefficient_mJ_per_K2_per_mol_of_atoms": 0.9, "density_g_per_cm3": 6.96, "volume_Å3_per_atom": 19.02, "magnetic_order": "antiferromagnetic", "kind_of_order_is_decided_in_this_method": true, "net_moment_μB_per_formula_unit": 0.0, "formation_energy_with_spin_orbit_eV_per_atom": -0.116, "band_gap_with_spin_orbit_eV": 0.0, "states_at_fermi_level_with_spin_orbit_per_eV_per_atom": 0.38, "dimensions_of_bonding": 3, "is_polar": false, "nearest_neighbours_Å": {"Ga–Ga": 2.55, "V–Ga": 2.6, "V–Sn": 2.83}, "neighbours": {"V": "4 Ga (1 at 2.60, 2 at 2.68 and 1 at 2.69 Å), 2 V at 2.61 Å and 4 Sn (1 at 2.83, 1 at 2.85 and 2 at 2.93 Å)", "Ga": "2 Ga at 2.55 Å, 4 V (1 at 2.60, 2 at 2.68 and 1 at 2.69 Å) and 3 Sn (1 at 2.84 and 2 at 3.11 Å)", "Sn": "4 V (1 at 2.83, 1 at 2.85 and 2 at 2.93 Å), 3 Ga (1 at 2.84 and 2 at 3.11 Å) and 4 Sn at 3.41 Å"}, "lowest_mixture_of_other_formulas": [{"formula": "VGa", "space_group": "P4/mmm", "share_of_atoms": 0.667, "formation_energy_eV_per_atom": -0.301, "structure_is_by_analogy": true}, {"formula": "Sn", "share_of_atoms": 0.333}], "energy_above_that_mixture_meV_per_atom": 84}, "structure": {"cell": {"a": 10.54, "b": 4.1, "c": 5.284}, "sites": [["V", "4c", 0.053, 0.25, 0.111], ["Ga", "4c", 0.0396, 0.25, 0.6191], ["Sn", "4c", 0.2829, 0.25, 0.3868]], "relaxed_in": "r²SCAN", "before_relaxation": {"source": "a calculated one from the Alexandria database", "space_group": "Pnma", "cell": {"a": 10.555, "b": 4.022, "c": 5.318}, "sites": [["V", "4c", 0.0528, 0.25, 0.1069], ["Ga", "4c", 0.0372, 0.25, 0.6217], ["Sn", "4c", 0.2818, 0.25, 0.3818]]}}, "notes_on_the_results": {"notes": ["Only some starts reach its moments, and DFT often gives such a metal moments that the real one lacks, so this one's may not be real."]}, "run_times": {"relaxation_and_ground_state": ["The learned potential PET-OMat, first guess at the structure, which DFT may not use (12 atoms): 10 s on 4 vCPUs (AMD EPYC).", "r²SCAN single point, 5 runs (12 atoms): from 13 s (48 k-points, spin-polarised) to 40 s (216 k-points, light settings) on 4 vCPUs, summing to 2.1 min.", "r²SCAN single point, 25 runs: from 12 s (12 atoms, 420 k-points) to 68 s (24 atoms, 192 k-points, spin-polarised) on 16 vCPUs, summing to 11 min.", "r²SCAN relaxation, 4 runs: from 13 s (12 atoms, 180 k-points, 6 steps) to 81 s (24 atoms, 120 k-points, spin-polarised, 6 steps) on 16 vCPUs (Intel Xeon), summing to 2.5 min.", "r²SCAN single point with band energies (24 atoms, 192 k-points, bands at 164 k-points, spin-polarised): 2.8 min on 16 vCPUs (Intel Xeon).", "r²SCAN single point with density of states (24 atoms, 48 k-points, 384-point k-mesh for the density of states, spin-polarised): 2.8 min on 16 vCPUs (Intel Xeon).", "r²SCAN+SOC single point with density of states (24 atoms, 48 k-points, 384-point k-mesh for the density of states): 2.2 min on 16 vCPUs (AMD EPYC).", "Together these used 5.8 vCPU-hours."]}}